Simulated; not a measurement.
{"formula": "Nb3Al2N", "space_group": "P4_132", "property": "pair of antisites", "of": {"defect": "Al and Nb on each other's sites", "charge": 0}, "method": {"name": "r²SCAN supercell, relaxed in a fixed cell", "program": "dft", "known_error": "It wasn't checked against measurement; in our tests larger cells changed it by up to 0.52 eV, and may change it by more where the two atoms aren't neighbours or leave their sites."}, "notes": ["Two nearby atoms of unlike elements, from among Al and Nb, were exchanged in a supercell of 48 atoms that repeats every 9.9 Å, and all atoms were relaxed in the fixed cell."], "structure": {"cell": {"a": 7.036}, "sites": [["Nb", "12d", 0.125, 0.2051, 0.4551], ["Al", "8c", 0.0716, 0.0716, 0.0716], ["N", "4a", 0.375, 0.375, 0.375]], "relaxed_in": "r²SCAN", "starting_structure": "a calculated one from the Materials Project"}, "values": {"energy_to_exchange_two_nearby_atoms_eV": 2.39}, "ground_state": {"method": "r²SCAN", "program": "dft", "energy_above_hull_meV_per_atom": 0, "magnetic_order": "none"}, "notes_on_the_results": {"notes": ["The cheapest pair is Al–Nb (2.88 Å), whose exchange takes 2.39 eV.", "The mean distance to the atoms that were nearest to each site goes from 2.74 to 2.72 Å with Nb on Al's site (4 Al and 2 Nb, which end at 2.62 to 2.84 Å) and from 2.20 to 2.19 Å with Al on Nb's site (2 N).", "A learned potential (PET-OMat) gave DFT its first guesses, and found no other low minimum by pushing the atoms around this pair, leaving aside any in which it goes back. Also relaxed: Al–Nb (2.93 Å), 0.18 eV higher; Al–Nb (3.00 Å), 0.33 eV higher. That comparison is only on the relaxation's coarser k-points."]}, "run_times": {"this_property": ["The learned potential PET-OMat, relaxations of a supercell with an antisite pair (48 atoms, 3 defect positions): 24 s on 16 vCPUs (AMD EPYC).", "r²SCAN relaxation in a fixed cell, 4 runs (48 atoms, 3×3×3 k-mesh): from 31 s (5 steps) to 59 s (7 steps) on 16 vCPUs (AMD EPYC), summing to 3.0 min.", "r²SCAN single point, 8 runs: from 14 s (24 atoms, 432 k-points) to 2.2 min (48 atoms, 6×6×6 k-mesh) on 16 vCPUs (AMD EPYC), summing to 7.6 min.", "r²SCAN single point (24 atoms, 54 k-points): 13 s on 4 vCPUs (AMD EPYC).", "Together these used 2.9 vCPU-hours.", "Its runs, timed or not, include those on the perfect crystal."]}}